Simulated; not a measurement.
{"subject": "A step of wet etching: the Ge–H bond of GeH₂(SiH₃)–H, attacked in water by H₃O⁺ (hydrolysis), with 3 further water molecules", "context": "The cluster is a free molecule that stands for one site of SiGe, with no lattice to hold it. The etchant is met in acid baths. Clusters and etchants are crossed systematically, so this needn't be a workable etch, and one step's rate isn't a film's etch rate.", "cluster_smiles": "[SiH3][GeH2:1][H:2]", "etchant_smiles": "[OH3+:3]", "numbered_atoms": "1 is the centre, 2 leaves it, and 3 or an atom like it attacks. Protons on N, O, S and halogens are free to move, so the names are of the starting forms.", "total_charge": 1, "method": {"search": "A learned potential (OrbMol-v2), with a correction for the solvent that we fitted to DFT, searched at random for the complexes, intermediates and saddles, with protons passing directly or by way of the other molecules. It kept only paths on which the named etchant breaks the named bond, though a water may bind the centre too, and which leave the cluster's other bonds whole. So an attack by another of the molecules, on another bond or on a capping group may be faster. Most of that search ran on a quicker network that we taught to copy the potential, which then refined the lowest. All structures are closed shells, so no path by way of radicals, or of the solid's own electrons and holes, was searched.", "structures_and_vibrations": "B3LYP-D4 in PySCF, in a C-PCM continuum of water with SMD's radii (but at least 2 Å for metals), then converged the lowest candidates, followed each saddle downhill to both its ends by relaxations in short steps, and gave the vibrations, by differences of its forces. Its basis is def2-SVP on H to F, and def2-TZVP on heavier atoms without the main groups' f functions, with diffuse functions on N, chalcogens and halogens. Every structure, vibration and energy here is from DFT or beyond. ", "energies": "Final energies are single points by PySCF, in the def2-TZVPD basis with density fitting, in SMD's continuum of water at 25 °C, with SMD18's radii for Br and I and at least 2 Å for each metal. Elements past Kr have def2's scalar-relativistic core potentials, and there is no other relativity, no spin–orbit coupling and no counterpoise correction. The second continuum is C-PCM, with 1.2 times the van der Waals radii (1.32 Å for H, and at least 2.4 Å for metals) and no surface tensions. The values in a vacuum are on the same structures. There most ions with two or more negative charges don't bind their last electrons, which only the basis holds in. CCSD(T) is a composite estimate of its basis limit in a vacuum, with ωB97M-V's solvation energy added: Hartree–Fock in quadruple zeta, MP2's correlation extrapolated from triple and quadruple zeta (both by PySCF), and Psi4's DLPNO-CCSD(T) less its local MP2 in triple zeta, with its normal cut-offs, but for a tight one on pairs and looser ones on triples. The bases are jun-cc-pV(n+d)Z for H, B to F and Al to Cl, cc-pwCVnZ for the d block, and aug-cc-pwCVnZ less its highest diffuse shell for the heavier p block, with core potentials from Cu on. The d block's outer cores and the heavier p block's d shells are correlated, and other cores are frozen. On 14 small reactions of ours, the local approximation was 0.014 eV (0.6% of their mean size) from canonical CCSD(T) on average, and at most 0.04 eV (3%), and bound every complex a little too weakly.", "charges_and_bond_orders": "Charges, Wiberg's bond orders (both in intrinsic atomic orbitals) and frontier levels are ωB97M-V's in SMD. Atoms are numbered by their lines in that point's own structure, and angles are in degrees.", "free_energies": "A free energy adds to each method's energy the zero-point and thermal terms of a rigid rotor and harmonic oscillator, with Grimme's free-rotor entropy for soft modes, at 1 mol/L. Each state is the lowest arrangement that was found for it, with no symmetry number or entropy of conformers, so values are for one bond. Changes of conformer and of hydrogen bonds, the moves of protons away from an intermediate's centre or within the reactants' and products' complexes, and a metal's uptake of water are all taken to be fast.", "barriers_and_rates": "The barrier is the largest rise in free energy along the path, from the separate reactants, their complex, or any intermediate that is reached before that rise's top. B3LYP-D4, with estimated thermal terms, judges which minima off the path are so reached. But where such a minimum seemed deep enough to raise the barrier, and its way in lay within about 30 kJ/mol of that top, ωB97M-V at 25 °C settles it for all methods. Every method's barrier is along the path that is lowest by ωB97M-V, which needn't be its own lowest. Rates are Eyring's, with no tunnelling or recrossing. The continuum is that of pure water at 25 °C at every temperature, which is a rough stand-in for a hot or concentrated bath, and its own entropy is counted in the energy. Bringing molecules together costs a gas's entropy here, so a barrier from the separate reactants probably grows too fast with temperature, by roughly 15 kJ/mol in 100 K, and these rates give no reliable activation energy."}, "known_errors": "These calculations missed their check against measurements, in every method. On 31 measured rates of molecules in water, ωB97M-V's barriers are 13 kJ/mol (17%) off on average, which is over a hundredfold in rate. It orders 49 of 53 clearly different pairs of molecules' rates rightly, but its differences are about as far off as the measured ones are large. Against 19 etch rates of Si, Ge and their compounds, each taken as one site's barrier, it's 27 kJ/mol (30%) off, and orders only 16 of 21 clear pairs rightly, so it doesn't predict selectivities. Its 22 activation energies are 30 kJ/mol (51%) too low on average. No molecule tested an oxidation, fluoride's attack on Si, or any bond of Si or Ge but Si–O, and nothing tested HfO₂, ZrO₂, a low-k film or any III–V compound but AlN. For bonds of Ge, ωB97M-V rightly makes SiGe slower than Si in TMAH, but with a barrier 40 kJ/mol (46%) too high. That of Ge in H₂O₂ is 57 (83%) too high, which wrongly makes it slower than Si there, though it really etches far faster. Water's own path also runs in such a bath, so a barrier above water's doesn't mean that this etchant slows the step. In our own tests, three new searches in place of the one, with an earlier and less thorough way of following them up, moved 102 barriers by 4 kJ/mol (6%) on average, 13 of them by over 10, and by at most 26. Converging and vibrating the structures again in a triple-zeta basis on every atom moved 21 smaller cases' barriers by 1.2 kJ/mol (1.4%) on average, and by at most 4. The forces leave out the grid's response. Adding it, on a finer grid, moved 34 structures' free energies by 0.3 kJ/mol on average (0.4% of a typical barrier), and by at most 3.", "separate_reactants": {"about": "The zero of every level is the cluster alone at 1 mol/L, and the etchant together with its waters at 1 mol/L, each in the continuum.", "cluster": {"centre": "Ge2", "centre's_charge": 0.23, "centre's_neighbours": [{"atoms": "Ge2–H6", "group": "H, which leaves", "length_ang": 1.542, "bond_order": 0.97, "charge": -0.09}, {"atoms": "Ge2–Si1", "group": "SiH₃", "length_ang": 2.39, "bond_order": 1.01, "charge": 0.43, "angle_from_the_leaving_atom": 111}, {"atoms": "Ge2–H7", "group": "H", "length_ang": 1.542, "bond_order": 0.97, "charge": -0.09, "angle_from_the_leaving_atom": 108}, {"atoms": "Ge2–H8", "group": "H", "length_ang": 1.542, "bond_order": 0.97, "charge": -0.09, "angle_from_the_leaving_atom": 108}], "highest_filled_eV": -10.049, "lowest_empty_eV": 1.314}, "etchant_with_its_waters": {"molecules": "H₃O⁺ + 3 H₂O", "highest_filled_eV": -12.24, "imaginary_modes_counted_as_real_per_cm": ["30i"]}}, "mechanism": "direct: no adduct of the new group was found to lie on the path", "lowest_path_found": [{"point": "the reactants' complex", "molecules": "GeSiH₆ + H₃O⁺ + 3 H₂O", "free_energy_at_25_C_kJ_per_mol": {"ωB97M-V": 33.9, "PBE0-D3(BJ)": 31.1, "r²SCAN-D4": 33.8, "LC-ωPBE-D3(BJ)": 32.3, "CCSD(T)": 36.0, "ωB97M-V in C-PCM": 48.3}, "energy_without_thermal_terms_by_ωB97M-V_kJ_per_mol": -19.9, "centre": "Ge2", "centre's_charge": 0.22, "centre's_neighbours": [{"atoms": "Ge2–H3", "group": "H, which leaves", "length_ang": 1.543, "bond_order": 0.97, "charge": -0.09}, {"atoms": "Ge2–Si1", "group": "SiH₃", "length_ang": 2.391, "bond_order": 1.01, "charge": 0.43, "angle_from_the_leaving_atom": 111}, {"atoms": "Ge2–H11", "group": "H", "length_ang": 1.543, "bond_order": 0.97, "charge": -0.08, "angle_from_the_leaving_atom": 108}, {"atoms": "Ge2–H12", "group": "H", "length_ang": 1.542, "bond_order": 0.97, "charge": -0.09, "angle_from_the_leaving_atom": 108}], "imaginary_modes_counted_as_real_per_cm": ["49i"]}, {"point": "saddle 1", "what": "Between the two ends of its descents, Ge2–O5 forms, Ge2–H3 breaks, H13 moves from O7 to O4 and H14 moves from O4 to H3.", "unstable_mode_per_cm": "725i", "that_mode_mostly_changes": ["O4–H14", "H3–H14"], "free_energy_at_25_C_kJ_per_mol": {"ωB97M-V": 147.9, "PBE0-D3(BJ)": 143.4, "r²SCAN-D4": 135.5, "LC-ωPBE-D3(BJ)": 154.2, "CCSD(T)": 157.5, "ωB97M-V in C-PCM": 148.7}, "energy_without_thermal_terms_by_ωB97M-V_kJ_per_mol": 95.2, "centre": "Ge2", "centre's_charge": 0.45, "centre's_neighbours": [{"atoms": "Ge2–H3", "group": "H₂, which leaves", "length_ang": 1.796, "bond_order": 0.39, "charge": -0.14}, {"atoms": "Ge2–Si1", "group": "SiH₃", "length_ang": 2.39, "bond_order": 0.97, "charge": 0.48, "angle_from_the_leaving_atom": 92}, {"atoms": "Ge2–O5", "group": "OH₂", "length_ang": 2.304, "bond_order": 0.24, "charge": -0.72, "hydrogen_bonds_accepted": 0, "angle_from_the_leaving_atom": 175}, {"atoms": "Ge2–H11", "group": "H", "length_ang": 1.527, "bond_order": 0.96, "charge": -0.06, "angle_from_the_leaving_atom": 93}, {"atoms": "Ge2–H12", "group": "H", "length_ang": 1.528, "bond_order": 0.96, "charge": -0.06, "angle_from_the_leaving_atom": 93}], "other_changing_bonds": [{"atoms": "H3–H14", "length_ang": 0.935, "bond_order": 0.47}, {"atoms": "O4–H14", "length_ang": 1.358, "bond_order": 0.31}]}, {"point": "the products' complex", "molecules": "GeSiH₇O⁺ + H₂ + 3 H₂O", "free_energy_at_25_C_kJ_per_mol": {"ωB97M-V": 29.7, "PBE0-D3(BJ)": 35.0, "r²SCAN-D4": 28.1, "LC-ωPBE-D3(BJ)": 34.8, "CCSD(T)": 32.7, "ωB97M-V in C-PCM": 32.3}, "energy_without_thermal_terms_by_ωB97M-V_kJ_per_mol": -2.5, "centre": "Ge2", "centre's_charge": 0.65, "centre's_neighbours": [{"atoms": "Ge2–H3", "group": "H₂, which leaves", "length_ang": 5.13, "bond_order": 0, "charge": -0.01}, {"atoms": "Ge2–Si1", "group": "SiH₃", "length_ang": 2.396, "bond_order": 0.97, "charge": 0.44}, {"atoms": "Ge2–O5", "group": "OH₂", "length_ang": 1.914, "bond_order": 0.59, "charge": -0.69, "hydrogen_bonds_accepted": 0}, {"atoms": "Ge2–H11", "group": "H", "length_ang": 1.533, "bond_order": 0.96, "charge": -0.06}, {"atoms": "Ge2–H12", "group": "H", "length_ang": 1.533, "bond_order": 0.96, "charge": -0.06}]}], "barrier": {"at_25_C_kJ_per_mol": {"ωB97M-V": 147.9, "PBE0-D3(BJ)": 143.4, "r²SCAN-D4": 135.5, "LC-ωPBE-D3(BJ)": 154.2, "CCSD(T)": 157.5, "ωB97M-V in C-PCM": 148.7}, "range_over_the_methods_kJ_per_mol": 22.0, "that_range_as_percent_of_ωB97M-V's_barrier": 15, "by_ωB97M-V_it_runs": "from the separate reactants to saddle 1", "its_parts_by_ωB97M-V_kJ_per_mol": {"energy_in_a_vacuum": 69.6, "the_continuum": 25.6, "zero_point_energy": 2.6, "thermal_enthalpy": -1.4, "minus_T_times_entropy": 51.4}, "the_same_rise_by_the_structures'_B3LYP-D4_kJ_per_mol": 145.6}, "rates": [{"celsius": 25, "barrier_by_ωB97M-V_kJ_per_mol": 147.9, "log10_of_the_rate_per_second_with_1_mol_per_L_of_etchant": {"ωB97M-V": -13.1, "PBE0-D3(BJ)": -12.3, "r²SCAN-D4": -10.9, "LC-ωPBE-D3(BJ)": -14.2, "CCSD(T)": -14.8, "ωB97M-V in C-PCM": -13.3}, "log10_of_the_dilute_rate_constant_from_the_separate_reactants_by_ωB97M-V_L_per_mol_s": -13.1}, {"celsius": 80, "barrier_by_ωB97M-V_kJ_per_mol": 157.3, "log10_of_the_rate_per_second_with_1_mol_per_L_of_etchant": {"ωB97M-V": -10.4, "PBE0-D3(BJ)": -9.7, "r²SCAN-D4": -8.6, "LC-ωPBE-D3(BJ)": -11.3, "CCSD(T)": -11.8, "ωB97M-V in C-PCM": -10.5}}, {"celsius": 160, "barrier_by_ωB97M-V_kJ_per_mol": 170.8, "log10_of_the_rate_per_second_with_1_mol_per_L_of_etchant": {"ωB97M-V": -7.6, "PBE0-D3(BJ)": -7.1, "r²SCAN-D4": -6.2, "LC-ωPBE-D3(BJ)": -8.4, "CCSD(T)": -8.8, "ωB97M-V in C-PCM": -7.7}}], "net_reaction": {"about": "That bond's reaction with the neutral reagent, between separate molecules in the continuum with no explicit water, each at 1 mol/L but for water, which is pure. Against eight measured equilibria, ωB97M-V's net reactions are 28 kJ/mol (109%) too favourable for the four in which HF replaces a borate's OH, and 6 (47%) off on average for the rest.", "smiles": "O + [SiH3][GeH3] >> [H][H] + [OH][GeH2][SiH3]", "free_energy_at_25_C_kJ_per_mol": {"ωB97M-V": 6.1, "PBE0-D3(BJ)": 12.2, "r²SCAN-D4": 2.9, "LC-ωPBE-D3(BJ)": 10.1, "CCSD(T)": 9.8, "ωB97M-V in C-PCM": 3.0}, "energy_without_thermal_terms_by_ωB97M-V_kJ_per_mol": 19.5}, "starts_in_the_search": 10777, "series": ["Ge–H, with H or SiH₃ on the centre, in which what changes is the number of SiH₃ groups on the centre", "Ge(SiH₃)–H, with H or OH on the centre, in which what changes is the number of OH groups on the centre", "Ge(SiH₃)–H, with H or F on the centre, in which what changes is the number of F groups on the centre", "GeH₂(SiH₃)–H with each etchant"], "structures_ang": {"the separate cluster": ["Si -0.064 -1.006 -0.659", "Ge 0.063 0.990 0.649", "H -1.444 -1.201 -1.174", "H 0.865 -0.924 -1.816", "H 0.305 -2.189 0.162", "H -0.323 2.220 -0.197", "H 1.495 1.201 1.182", "H -0.896 0.911 1.854"], "the reactants' complex": ["Si 1.845 0.303 -1.964", "Ge 1.851 0.622 0.405", "H 1.703 -0.723 1.146", "O -1.942 -0.568 0.410", "O -1.278 0.172 2.785", "O -0.408 -2.515 -0.294", "O -1.583 1.477 -1.118", "H 3.089 -0.395 -2.382", "H 1.784 1.614 -2.661", "H 0.682 -0.517 -2.388", "H 3.179 1.269 0.852", "H 0.700 1.546 0.850", "H -1.322 -1.324 0.106", "H -1.672 -0.297 1.359", "H -1.802 0.241 -0.199", "H -1.317 -0.545 3.440", "H -0.347 0.452 2.773", "H 0.476 -2.362 0.081", "H -0.269 -2.528 -1.255", "H -0.972 2.094 -0.682", "H -2.398 1.986 -1.262"], "saddle 1": ["Si -1.290 3.103 -0.486", "Ge -0.245 0.992 -0.076", "H 0.954 1.722 1.044", "O 2.347 0.079 1.827", "O -1.773 -0.104 -1.407", "O -0.741 -2.560 -0.785", "O 1.761 -2.128 0.477", "H -0.242 4.147 -0.586", "H -2.202 3.407 0.643", "H -2.054 3.021 -1.753", "H -0.775 0.036 0.989", "H 0.837 0.455 -1.013", "H 2.100 -0.776 1.357", "H 1.501 1.028 1.349", "H 2.112 -0.049 2.762", "H -1.491 -1.049 -1.304", "H -1.688 0.096 -2.354", "H -1.340 -3.033 -0.184", "H -0.594 -3.178 -1.521", "H 1.950 -2.954 0.948", "H 0.872 -2.255 0.074"], "the products' complex": ["Si -2.110 1.469 -1.154", "Ge -1.761 -0.848 -1.653", "H 2.395 -1.756 1.213", "O 1.765 0.179 -1.011", "O -0.231 -1.367 -0.627", "O 1.103 1.459 1.351", "O -0.472 -0.762 1.844", "H -2.356 1.608 0.301", "H -0.896 2.225 -1.542", "H -3.284 1.949 -1.923", "H -2.805 -1.839 -1.127", "H -1.280 -1.189 -3.068", "H 1.667 0.708 -0.183", "H 2.633 -0.250 -0.946", "H 1.797 1.707 1.983", "H -0.359 -1.224 0.387", "H 0.610 -0.814 -0.850", "H -0.037 -1.371 2.462", "H 0.588 2.271 1.211", "H 2.938 -2.198 1.511", "H 0.096 0.046 1.822"]}, "run_times": ["search by a learned potential (OrbMol-v2) plus a model of solvation, 2 runs (13 to 21 atoms): 310 to 1,414 s each on 16 vCPUs (AMD EPYC).", "convergence of saddles, with the descents to their ends, by B3LYP-D4 in C-PCM water, in PySCF (21 atoms): 498 s on 8 vCPUs (Intel Xeon).", "relaxation of the lowest candidates by B3LYP-D4 in C-PCM water, in PySCF, 2 runs (21 atoms): 263 to 433 s each on 8 vCPUs (AMD EPYC, Intel Xeon).", "vibrations by B3LYP-D4 in C-PCM water, in PySCF, 3 runs (21 atoms): 223 to 418 s each on 16 vCPUs (AMD EPYC).", "search by a learned potential (OrbMol-v2) plus a model of solvation, 4 runs (2 to 9 atoms): 10 to 30 s each on 4 vCPUs (AMD EPYC).", "relaxation of the lowest candidates by B3LYP-D4 in C-PCM water, in PySCF, 5 runs (2 to 13 atoms): 12 to 107 s each on 4 vCPUs (AMD EPYC).", "vibrations by B3LYP-D4 in C-PCM water, in PySCF, 5 runs (2 to 13 atoms): 4 to 149 s each on 4 vCPUs (AMD EPYC, Intel Xeon).", "def2-TZVPD single points in PySCF, in four functionals in SMD water, and in ωB97M-V also in C-PCM and a vacuum, 8 runs (2 to 21 atoms): 5 to 359 s each on 4 vCPUs (AMD EPYC, Intel Xeon)."]}